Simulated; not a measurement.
{"formula": "Zn2TeSe", "space_group": "P3m1", "property": "point defect", "of": {"defect": "F on Te's site"}, "method": {"name": "HSE06 supercell at one k-point, with the atoms held where r²SCAN+rVV10 left them after a search in PBEsol, and corrected for its size", "program": "VASP 6.6.1, with our DFT code for the band gap and the permittivities, and pydefect 0.10.1 for the correction"}, "notes": ["Charges from +1 to −3 were calculated, in a supercell of 48 atoms whose images lie 10.7 Å apart. There, at one mean-value k-point, away from Γ, VASP relaxed 19 defect structures with PBEsol, and then, with r²SCAN+rVV10, the best at each charge that the defect held. A relaxation stops, often at its first step in the second functional, once it is predicted to gain under 4 meV more in the first or 8 meV in the second, and that gain is counted. One that runs out of steps may have up to 50 meV left. The size correction (after Kumagai and Oba) uses a static permittivity of 9.7 to 10.1 by axis.", "Only the nearest neighbours are listed, so longer bonds may be left out.", "The remaining notes are on the crystal's structure and ground state.", "Without spin–orbit coupling, a narrow gap in r²SCAN+rVV10 of a compound of Sb, Te, Hg or Tl can be too wide as well as too narrow.", "With spin–orbit coupling a gap in r²SCAN+rVV10 is usually too narrow, so it needn't be nearer the real one than the gap without."], "caution": "The crystal's structure or ground state is in some doubt; see the notes after the results.", "values": {"host_band_gap_eV": 1.5, "stable_charges": [1, -1], "transition_levels": [{"charges": "+1/-1", "above_valence_band_eV": 1.36, "below_conduction_band_eV": 0.14}]}, "structure": {"cell": {"a": 4.139, "c": 6.809}, "sites": [["Zn", "1a", 0, 0, 0], ["Zn", "1b", "1/3", "2/3", 0.4679], ["Te", "1a", 0, 0, 0.613], ["Se", "1b", "1/3", "2/3", 0.1092]], "relaxed_in": "r²SCAN+rVV10", "starting_structure": "a calculated one from the Alexandria database"}, "ground_state": {"method": "r²SCAN+rVV10", "program": "our DFT code", "energy_above_hull_meV_per_atom": 36, "magnetic_order": "none"}, "notes_on_the_results": {"notes": ["VASP then ran HSE06 on two of the defect's structures and on the perfect cell, with the atoms held. Those are the states that were stable in r²SCAN or might become so, and the hybrid hasn't tested any other charge. The valence-band top is the perfect cell's highest level, moved by r²SCAN's step from its k-point to the true top, and the gap of 1.5 eV is HSE06's by our DFT code. These values leave out spin–orbit coupling, which narrows the ground state's gap by 0.26 eV.", "As the Fermi level rises through the gap, the defect's charge goes from +1 to −1. (+1/−1) lies 1.36 eV above the valence-band top and 0.14 eV below the conduction-band bottom. It takes more than one electron at once (negative U), and there the charge 0 lies 0.12 eV higher by a hydrogen-like estimate.", "Counting from the valence-band top, the study from r²SCAN+rVV10's energies, in the same gap, has (+1/−1) at 1.18 eV.", "At a charge of +1, it has 3 Zn at 2.15 to 2.18 Å, where Te had 4 Zn at 2.59 to 2.63 Å (of which 1 Zn is now 4.07 Å away), and lies 0.8 Å off the site. At a charge of −1, it has 3 Zn at 1.94 to 2.34 Å, where Te had 4 Zn at 2.59 to 2.63 Å (of which 1 Zn is now 3.04 Å away), and lies 1.2 Å off the site, and 3 Zn atoms have moved 0.8 to 0.9 Å towards the defect's site.", "The remaining notes are on the crystal's structure and ground state.", "Another structure of this formula, one from Alexandria in space group I-42d, lies 22 meV per atom below the crystal."], "on_the_method": {"known_error": "Twenty donors' levels were 0.13 eV from measured ones on average, but the eight deeper than 0.1 eV were 0.3 off and the worst 1.2."}}, "run_times": {"this_property": ["Our DFT code, r²SCAN single point, 2 runs (4 atoms): 5 s (144 k-points) and 7 s (450 k-points) on 4 vCPUs (AMD EPYC).", "Our DFT code, r²SCAN single point with band energies, 2 runs (4 atoms, 144 k-points): 5 s (bands at 4 k-points) and 9 s (bands at 82 k-points) on 4 vCPUs (AMD EPYC).", "Our DFT code, HSE06 single point (4 atoms, 196 k-points): 19 s on 16 vCPUs (AMD EPYC).", "Our DFT code, r²SCAN single point with band energies (4 atoms, 240 k-points, bands at 4 k-points): 5 s on 4 vCPUs (AMD EPYC).", "Our DFT code, r²SCAN DFPT Γ-point phonons, permittivity and Born charges with their ground state (4 atoms, 288 k-points, 972-point k-mesh for the density and further k-points of its own for the field's response): 25 s on 16 vCPUs (AMD EPYC).", "pydefect, finite-size charge corrections, 23 runs: 2 to 3 s each on 4 vCPUs (AMD EPYC), summing to 50 s.", "Its runs, timed or not, include those on the perfect crystal, and the semilocal search for the defect's structures."]}}